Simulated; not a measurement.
{"formula": "CaO", "space_group": "Cmcm", "property": "electric field gradients and quadrupole couplings", "method": {"name": "r²SCAN", "program": "dft", "known_error": "In our tests on 74 crystals, 83 quadrupole couplings of various elements lay typically 10% from the measured ones, and within 25% four times in five, though small ones can be far off."}, "notes": ["The gradients are for atoms at rest. Vzz is the tensor's principal value of largest size. A coupling is the size of eQVzz/h, for the isotope's tabulated quadrupole moment Q (Stone, IAEA, INDC(NDS)-0833, 2021). A site's number counts its element's sites in the structure's order.", "The remaining notes are on the crystal's structure and ground state.", "The gap in r²SCAN is typically 20 to 30% too narrow, by our tests."], "structure": {"cell": {"a": 3.539, "b": 14.177, "c": 4.755}, "sites": [["Ca", "4c", 0, 0.0791, 0.25], ["Ca", "4c", 0, 0.3133, 0.25], ["O", "4c", 0, 0.6862, 0.25], ["O", "4c", 0, 0.9192, 0.25]], "relaxed_in": "r²SCAN", "starting_structure": "a calculated one from the Open Quantum Materials Database"}, "values": {"sites": {"Ca1": {"Vzz_1e21_V_per_m2": 4.12, "asymmetry": 0.18, "isotope": "43Ca", "quadrupole_coupling_size_MHz": 4.06, "highest_NQR_line_MHz": 0.867}, "Ca2": {"Vzz_1e21_V_per_m2": 1.44, "asymmetry": 0.0, "isotope": "43Ca", "quadrupole_coupling_size_MHz": 1.43, "highest_NQR_line_MHz": 0.305}, "O1": {"Vzz_1e21_V_per_m2": -0.96, "asymmetry": 0.79, "Vzz_axis": "along c (towards a neighbouring Ca)", "isotope": "17O", "quadrupole_coupling_size_MHz": 0.594, "highest_NQR_line_MHz": 0.163}, "O2": {"Vzz_1e21_V_per_m2": 1.15, "asymmetry": 0.8, "Vzz_axis": "along a", "isotope": "17O", "quadrupole_coupling_size_MHz": 0.711, "highest_NQR_line_MHz": 0.194}}}, "ground_state": {"method": "r²SCAN", "program": "dft", "energy_above_hull_meV_per_atom": 96, "magnetic_order": "none"}, "notes_on_the_results": {"notes": ["By Löwdin's projections, O1's p orbital along the axis of Vzz holds 1.70 electrons, and the two across it 1.69 each on average; O2's p orbital along the axis of Vzz holds 1.68 electrons, and the two across it 1.69 each on average. These counts move charge from anions to cations, so they compare only between sites with like neighbours, and to about 0.03 electron. In our tests an imbalance of under 0.2 electron followed the gradient poorly.", "The remaining notes are on the crystal's structure and ground state.", "The crystal lies 96 meV per atom above another structure of this formula, a measured one (COD 9006712) in space group Fm-3m."]}, "run_times": {"this_property": ["r²SCAN single point with electric field gradients (8 atoms, 360 k-points): 10 s on 4 vCPUs (AMD EPYC).", "r²SCAN single point (8 atoms, 360 k-points): 14 s on 4 vCPUs (AMD EPYC).", "Together these used 96 vCPU-seconds."]}}